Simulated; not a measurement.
{"formula": "C8H4ClNO2Te", "space_group": "P2_1/c", "property": "orbital make-up of the electronic states", "method": {"name": "r²SCAN+rVV10, with Löwdin's projections of the states", "program": "our DFT code", "known_error": "In our tests on 61 crystals, our DFT code and VASP agreed within 0.05 eV on a centre and 1 point on a share nine times in ten, but another choice of orbitals often changes a share by 10 to 60% of itself, and typically moves a centre by 0.1 eV, or by 0.3 for an early metal's d and 0.7 for a metal's p."}, "notes": ["Our DFT code projects the states on free atoms' orbitals, made orthogonal by Löwdin's method, and our own script averages over energy, so counts and shares are approximate.", "A shell's centre is the mean energy of the middle 80% of its filled states, over all its element's atoms, and its marks are the means around their 10% and 90% points. Its count includes its share of the bonds, so a formally empty shell has one too.", "Energies are from the valence-band top, and states are counted down to −12 eV, or −17 for Te 5s. A shell may have gaps between its marks, so its centre is a mean and needn't be a level. Weight in a distant band can pull a mark far out, and the centre too.", "The shares of the highest filled and the lowest empty state are means over any states that are degenerate with them. Those within 0.3 eV can differ, since a flatter band nearby can outweigh that state.", "The rest of the states lies in shells that aren't named, such as most elements' outer s, or in no orbital, as between the atoms.", "These states are calculated without spin–orbit coupling, which would split Te 5p.", "The remaining notes are on the crystal's structure and ground state.", "Without spin–orbit coupling, a narrow gap in r²SCAN+rVV10 of a compound of Sb, Te, Hg or Tl can be too wide as well as too narrow."], "caution": "Some of these results are doubtful; see the notes after them.", "structure": {"cell": {"a": 9.817, "b": 8.81, "c": 9.929, "beta": 100.73}, "sites": [["C", "4e", 0.0795, 0.147, 0.1745], ["C", "4e", 0.0966, 0.2049, 0.6423], ["C", "4e", 0.1581, 0.0625, 0.0938], ["C", "4e", 0.1848, 0.5937, 0.5737], ["C", "4e", 0.2183, 0.1676, 0.0184], ["C", "4e", 0.2749, 0.6335, 0.4814], ["C", "4e", 0.3059, 0.1308, 0.9282], ["C", "4e", 0.3341, 0.5216, 0.4107], ["H", "4e", 0.0175, 0.1073, 0.246], ["H", "4e", 0.0578, 0.1007, 0.6771], ["H", "4e", 0.3517, 0.2177, 0.8735], ["H", "4e", 0.4029, 0.5534, 0.342], ["O", "4e", 0.1575, 0.6623, 0.1121], ["O", "4e", 0.1798, 0.1894, 0.5477], ["N", "4e", 0.1253, 0.6997, 0.6399], ["Te", "4e", 0.3019, 0.6366, 0.9744], ["Cl", "4e", 0.4733, 0.6624, 0.8153]], "relaxed_in": "r²SCAN+rVV10", "starting_structure": "a measured one from the Crystallography Open Database"}, "values": {"filled_shells": {"C 2p": {"electrons_per_atom": 2.7, "centre_eV": -5.56, "lower_mark_eV": -10.4, "upper_mark_eV": -1.5}, "H 1s": {"electrons_per_atom": 0.7, "centre_eV": -6.81, "lower_mark_eV": -10.6, "upper_mark_eV": -4.3}, "O 2p": {"electrons_per_atom": 4.2, "centre_eV": -5.73, "lower_mark_eV": -9.9, "upper_mark_eV": -1.7}, "N 2p": {"electrons_per_atom": 3.0, "centre_eV": -4.82, "lower_mark_eV": -8.8, "upper_mark_eV": -1.1}, "Te 5s": {"electrons_per_atom": 1.8, "centre_eV": -10.38, "lower_mark_eV": -14.9, "upper_mark_eV": -4.0}, "Te 5p": {"electrons_per_atom": 3.1, "centre_eV": -2.78, "lower_mark_eV": -6.5, "upper_mark_eV": -0.3}, "Cl 3p": {"electrons_per_atom": 5.5, "centre_eV": -2.43, "lower_mark_eV": -4.2, "upper_mark_eV": -1.3}}, "shares_within_0.3_eV_of_the_valence_band_top_percent": {"Te 5p": 41, "C 2p": 40, "Cl 3p": 11, "N 2p": 5, "O 2p": 1, "the rest": 1}, "shares_within_0.3_eV_of_the_conduction_band_bottom_percent": {"C 2p": 34, "N 2p": 24, "Te 5p": 20, "O 2p": 17, "Cl 3p": 2, "the rest": 2}, "shares_of_the_highest_filled_state_percent": {"Te 5p": 41, "C 2p": 32, "Cl 3p": 15, "N 2p": 9, "O 2p": 2, "the rest": 1}, "shares_of_the_lowest_empty_state_percent": {"C 2p": 36, "N 2p": 23, "Te 5p": 21, "O 2p": 17, "the rest": 2}}, "ground_state": {"method": "r²SCAN+rVV10", "program": "our DFT code", "energy_above_hull_meV_per_atom": 429, "magnetic_order": "none"}, "notes_on_the_results": {"notes": ["What a shell has below the lowest energy that is counted, as in the 2s bands of N, O and F, is left out, so its count can be short. That limit may run through a band here, so the marks and centres of C 2p and H 1s may depend on it."]}, "run_times": {"this_property": ["Our DFT code, r²SCAN+rVV10 single point with density of states (68 atoms, 3×3×3 k-mesh, 252-point k-mesh for the density of states): 4.3 min on 16 vCPUs (Intel Xeon)."]}}